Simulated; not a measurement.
{"step": "SiCl2CH3* → CH3* + SiCl2*", "face": "Cu(111)", "about": "Part of a network of reactions for the thermal atomic layer deposition of Cu on itself. The slab was cut from the crystal at rev-vdW-DF2's lattice (a = 3.608 Å), and is 6.2 Å thick, with its lowest 50% of atoms held. In rev-vdW-DF2's tests of this slab with Cl, CO and an adatom, a finer k-mesh than the energies' moved an energy of adsorption by up to 0.02 eV (1.4%), a wider cell (where the site was the same) by 0.03 eV (2.2%), and more held layers by 0.04 eV (3.0%), where the percentages are of those energies' mean size.", "method": "Plane-wave PAW DFT in our DFT code. rev-vdW-DF2 made the structures and vibrations, from starts that learned potentials proposed, and r²SCAN+rVV10, optB88-vdW and RPBE are single points on those structures. optB88-vdW is close kin to rev-vdW-DF2, so their agreement shows little, and RPBE has no dispersion, so it binds large fragments too weakly. A star marks what is adsorbed. Each fragment is alone in its cell on a clean face, where a film that grows is crowded and rough. Energies are electronic, with no zero-point energy unless they say so. The slab is Cu64, with its lowest 32 atoms held, in a cell of 0.90 nm² by 22.5 Å, with a dipole correction. Its k-mesh is 2×2 shifted for structures and 4×4 shifted for energies, which are extrapolated from a Gaussian smearing of 0.2 eV. Each energy had a search for lower electronic states. rev-vdW-DF2's also tested for a magnet, and the other methods have spin only where it found one. Wavenumbers are with the slab held still, so by the reduced mass the stretch of a bond to one of its atoms is too low, by up to about half where that atom is much the lighter. Reactants and products are each at their lowest found, and apart, from runs that aren't among those timed here. Atoms count as bonded within 1.22 times the sum of their covalent radii plus 0.1 Å, and hollows of different stacking aren't told apart.", "search": "The learned potential PET-MAD began 18 scans and 40 guesses with the bonds half made, and refined the lowest, which it also tried at 24 other places. Another learned potential climbed from 32 copies of the lowest tops. DFT tried 4 of the lowest paths, and a lower one may exist. Moves between sites and conformers are taken to be faster than the step. One calculator jumped between all these structures, which is the likely cause of any warning on its trajectory's energy.", "known_errors": ["Against 15 barriers of small molecules on Ru, Rh, Ir and NiAl, derived from measurements (three are those of functionals that match molecular beams, one of them RPBE), the mean absolute error was 0.41 eV (46% of the mean size) in rev-vdW-DF2, 0.50 (55%) in r²SCAN+rVV10, 0.35 (39%) in optB88-vdW and 0.16 (18%) in RPBE. On average rev-vdW-DF2 put the 7 from the gas 0.56 eV (77%) too low, the 5 splittings on the surface 0.29 eV (31%) too low and the 3 recombinations 0.28 eV (22%) too high. In rev-vdW-DF2, 29 differences between them of over 0.2 eV (0.87 on average) were 58% off, and 86% had the right sign. So rev-vdW-DF2 missed our pass mark (0.2 eV and 25%, with differences under 50% off and 85% right in sign). RPBE met it. Trends between faces are barely tested. No measured case had a halogen, a precursor or a large ligand, or was on Mo or a silicide.", "A random 162 steps were searched again on PET-MAD alone, about three times as hard and from another seed. In rev-vdW-DF2 its top was over 0.1 eV lower (about 14% of a typical barrier) in 24, and that much higher in 11. Only 10 of the lower ones were converged saddles that lead to the products, and those were at most 0.5 eV lower.", "As a test of the program alone, VASP made r²SCAN+rVV10 single points on the same structures for 1099 steps of smaller fragments without spin. Its barriers differed from our DFT code's by a mean 0.004 eV (0.6% of their mean size), and by at most 0.03."], "outcome": "The top is a saddle that was converged on DFT's forces, with a negative curvature along its mode. DFT relaxations from its two sides gave the structures before and after it. Those could stop at 0.05 eV/Å, so either may be a shelf and no true minimum.", "top_above_the_reactants_eV": {"rev-vdW-DF2": 1.27, "r²SCAN+rVV10": 1.28, "optB88-vdW": 1.32, "RPBE": 1.35, "range": "0.08 eV, 6% of their mean size (0.05 eV without RPBE)"}, "reaction_energy_eV": {"rev-vdW-DF2": 0.94, "r²SCAN+rVV10": 0.86, "optB88-vdW": 1.02, "RPBE": 0.99, "range": "0.16 eV, 17% of their mean size (0.16 eV without RPBE)", "signs": "agree"}, "rates": {"about": "By transition-state theory, at kT/h over the highest in free energy of the top and the two sides, with no tunnelling, diffusion or count of equivalent paths. Where two fragments meet, a constant is per site, and is to be multiplied by both coverages. The adsorbate's atoms vibrate harmonically on a rigid slab, with imaginary modes and those under 50 cm⁻¹ raised to that, which understates the entropy of what is loosely bound.", "°C": [200, 300, 400], "forward": {"rev-vdW-DF2_zero_point_change_to_the_top_eV": -0.05, "rev-vdW-DF2_prefactor_over_the_top_at_300_°C_per_s": "2.0e+12", "log10_rate_constant_per_s": {"rev-vdW-DF2": [-0.7, 1.6, 3.2], "r²SCAN+rVV10": [-0.9, 1.4, 3.1], "optB88-vdW": [-1.2, 1.2, 2.8], "RPBE": [-1.6, 0.8, 2.6], "range": [0.9, 0.8, 0.6], "range_without_RPBE": [0.5, 0.4, 0.4]}}, "backward": {"rev-vdW-DF2_zero_point_change_to_the_top_eV": 0.02, "rev-vdW-DF2_prefactor_over_the_top_at_300_°C_per_s": "1.8e+12", "log10_rate_constant_per_s": {"rev-vdW-DF2": [8.6, 9.2, 9.6], "r²SCAN+rVV10": [7.5, 8.4, 8.9], "optB88-vdW": [8.9, 9.5, 9.9], "RPBE": [8.2, 8.9, 9.4], "range": [1.4, 1.1, 1.0], "range_without_RPBE": [1.4, 1.1, 1.0]}}}, "in_rev-vdW-DF2": {"apart": {"SiCl2CH3*": "Si to 3 Cu", "CH3*": "C to 3 Cu", "SiCl2*": "Si to 3 Cu"}, "along_the_path": {"before": {"eV_against_the_top_on_the_structures_mesh": -1.22, "parting_C1–Si5_Å": 1.88, "bonded": "Si to 2 Cu; Cl to 1 Cu"}, "top": {"eV_against_the_top_on_the_structures_mesh": 0.0, "parting_C1–Si5_Å": 2.66, "bonded": "C to 1 Cu; Si to 3 Cu"}, "after": {"eV_against_the_top_on_the_structures_mesh": -0.05, "parting_C1–Si5_Å": 3.09, "bonded": "C to 2 Cu; Si to 3 Cu"}}, "at_the_top": {"bonds_to_the_slab_Å": {"C1–Cu(s)": [2.1], "Si5–Cu(s)": [2.24, 2.31, 2.84]}, "own_bonds_Å": {"C1–H2": 1.1, "C1–H3": 1.1, "C1–H4": 1.12, "Si5–Cl6": 2.09, "Si5–Cl7": 2.1}, "bader_charge_e": -0.13, "bader_charges_e": {"C1": -0.3, "H2": 0.03, "H3": 0.04, "H4": -0.01, "Si5": 1.55, "Cl6": -0.72, "Cl7": -0.72}, "work_function_eV": {"clean": 5.02, "with_it": 5.01}, "d_band_centre_of_the_bonded_atoms_when_clean_eV": -2.44, "largest_move_of_a_slab_atom_Å": 0.32, "wavenumbers_cm-1": "148i 19 54 71 81 113 121 198 203 239 350 475 498 663 674 1175 1345 1402 2754 2967 3046", "structure_Å": "C1 0.00 0.00 2.15; H2 0.81 -0.60 2.59; H3 -0.80 0.16 2.88; H4 0.41 1.03 1.98; Si5 -1.57 -2.14 1.93; Cl6 -0.36 -3.10 3.33; Cl7 -3.09 -1.32 3.13; Cu(s) -0.61 -0.80 0.31; Cu(s) -1.97 -3.13 -0.04; Cu(s) -3.23 -0.88 0.01"}}, "run_times": ["a search for a fragment's poses with the learned potential PET-MAD (71 atoms): 596 s on 16 vCPUs (Intel Xeon).", "a search for a step's saddles with the learned potential PET-MAD (71 atoms): 1,916 s on 16 vCPUs (Intel Xeon).", "rev-vdW-DF2 search for a saddle and its ends in our DFT code, with the learned potential PET-MAD choosing the steps, 2 runs (71 atoms): 277 to 608 s each on 16 vCPUs (AMD EPYC).", "rev-vdW-DF2 relaxation of a slab in our DFT code (64 atoms): 33 s on 16 vCPUs (AMD EPYC).", "rev-vdW-DF2 single point on a slab in our DFT code, with a search for lower electronic states, 3 runs (64 to 71 atoms): 61 to 339 s each on 16 vCPUs (AMD EPYC, Intel Xeon).", "r²SCAN+rVV10 single point on a slab in our DFT code, with a search for lower electronic states, 2 runs (64 to 71 atoms): 156 to 482 s each on 16 vCPUs (AMD EPYC, Intel Xeon).", "optB88-vdW single point on a slab in our DFT code, with a search for lower electronic states, 2 runs (64 to 71 atoms): 51 to 74 s each on 16 vCPUs (AMD EPYC).", "RPBE single point on a slab in our DFT code, with a search for lower electronic states, 2 runs (64 to 71 atoms): 42 to 144 s each on 16 vCPUs (AMD EPYC, Intel Xeon).", "searches for saddles and their ends with a learned potential, and not DFT (71 atoms): 22 s on one shared H100.", "rev-vdW-DF2 force constants of an adsorbate by finite differences in our DFT code, 2 runs (71 atoms): 199 to 368 s each on 16 vCPUs (AMD EPYC)."]}